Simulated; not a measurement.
{"step": "SiCl4* → SiCl3* + Cl*", "face": "Ti₅Si₃(0001)", "about": "Part of a network of reactions for the thermal atomic layer deposition of Ti5Si3 on itself. The slab was cut from the crystal at rev-vdW-DF2's lattice (a = 7.444, c = 5.105 Å), and is 7.7 Å thick, with its lowest 53% of atoms held and Si and Ti outermost. In rev-vdW-DF2 it had the lowest surface energy of 13 endings of 3 low-index faces that aren't polar, each in its smallest cell, at chemical potentials midway between those of the film's equilibria with its two neighbouring solids. It's a magnet in rev-vdW-DF2, with up to 0.3 μB on an atom, and the learned potentials that proposed its structures take no spin. In rev-vdW-DF2's tests of this slab with Cl, CO and an adatom, a finer k-mesh than the energies' moved an energy of adsorption by up to 0.005 eV (0.2%), and more held layers by 0.08 eV (3.8%), where the percentages are of those energies' mean size. The moments lie in the slab's held underside, and the calculated crystal has none. They vary by a few μB a cell with the method and the k-mesh, at little cost in energy. r²SCAN+rVV10 would make the clean slab a stronger magnet, and 10 meV an atom lower than without spin, but that state isn't used.", "method": "Plane-wave PAW DFT in our DFT code. rev-vdW-DF2 made the structures and vibrations, from starts that learned potentials proposed, and r²SCAN+rVV10, optB88-vdW and RPBE are single points on those structures. optB88-vdW is close kin to rev-vdW-DF2, so their agreement shows little, and RPBE has no dispersion, so it binds large fragments too weakly. A star marks what is adsorbed. Each fragment is alone in its cell on a clean face, where a film that grows is crowded and rough. Energies are electronic, with no zero-point energy unless they say so. The slab is Ti54Si36, with its lowest 48 atoms held, in a cell of 1.44 nm² by 25 Å, with a dipole correction. Its k-mesh is 2×2 shifted for structures and 3×3 shifted for energies, which are extrapolated from a Gaussian smearing of 0.2 eV. Each energy had a search for lower electronic states. rev-vdW-DF2's also tested for a magnet, and the other methods have spin only where it found one. Wavenumbers are with the slab held still, so by the reduced mass the stretch of a bond to one of its atoms is too low, by up to about half where that atom is much the lighter. Reactants and products are each at their lowest found, and apart, from runs that aren't among those timed here. For a metal complex that any cycle doses, a whole silane, H2, O2, O3 and N2O, that is only among the forms in which it lands from the gas. Free molecules and solids were relaxed in rev-vdW-DF2 too, in cells and meshes of their own, and each method has one cutoff for them and the slab. Atoms count as bonded within 1.22 times the sum of their covalent radii plus 0.1 Å, and hollows of different stacking aren't told apart.", "search": "The learned potential PET-MAD began 18 scans and 40 guesses with the bonds half made, and refined the lowest, which it also tried at 24 other places. Another learned potential climbed from 32 copies of the lowest tops. DFT tried 3 of the lowest paths, and a lower one may exist. Moves between sites and conformers are taken to be faster than the step. One calculator jumped between all these structures, which is the likely cause of any warning on its trajectory's energy.", "known_errors": ["Against 15 barriers of small molecules on Ru, Rh, Ir and NiAl, derived from measurements (three are those of functionals that match molecular beams, one of them RPBE), the mean absolute error was 0.41 eV (46% of the mean size) in rev-vdW-DF2, 0.50 (55%) in r²SCAN+rVV10, 0.35 (39%) in optB88-vdW and 0.16 (18%) in RPBE. On average rev-vdW-DF2 put the 7 from the gas 0.56 eV (77%) too low, the 5 splittings on the surface 0.29 eV (31%) too low and the 3 recombinations 0.28 eV (22%) too high. In rev-vdW-DF2, 29 differences between them of over 0.2 eV (0.87 on average) were 58% off, and 86% had the right sign. So rev-vdW-DF2 missed our pass mark (0.2 eV and 25%, with differences under 50% off and 85% right in sign). RPBE met it. Trends between faces are barely tested. No measured case had a halogen, a precursor or a large ligand, or was on Mo or a silicide.", "A random 162 steps were searched again on PET-MAD alone, about three times as hard and from another seed. In rev-vdW-DF2 its top was over 0.1 eV lower (about 14% of a typical barrier) in 24, and that much higher in 11. Only 10 of the lower ones were converged saddles that lead to the products, and those were at most 0.5 eV lower.", "As a test of the program alone, VASP made r²SCAN+rVV10 single points on the same structures for 1099 steps of smaller fragments without spin. Its barriers differed from our DFT code's by a mean 0.004 eV (0.6% of their mean size), and by at most 0.03."], "outcome": "The top is a saddle that was converged on DFT's forces, with a negative curvature along its mode. DFT relaxations from its two sides gave the structures before and after it. Those could stop at 0.05 eV/Å, so either may be a shelf and no true minimum.", "top_above_the_reactants_eV": {"rev-vdW-DF2": 0.02, "r²SCAN+rVV10": 0.03, "optB88-vdW": 0.0, "RPBE": 0.0, "range": "0.03 eV, of values near zero (0.03 eV without RPBE)"}, "top_above_the_free_molecule_eV": {"rev-vdW-DF2": -2.33, "r²SCAN+rVV10": -2.28, "optB88-vdW": -2.34, "RPBE": -0.93, "range": "1.41 eV, 72% of their mean size (0.06 eV without RPBE)", "signs": "agree"}, "reaction_energy_eV": {"rev-vdW-DF2": -2.46, "r²SCAN+rVV10": -2.62, "optB88-vdW": -2.39, "RPBE": -2.21, "range": "0.41 eV, 17% of their mean size (0.23 eV without RPBE)", "signs": "agree"}, "rates": {"about": "By transition-state theory, at kT/h over the highest in free energy of the top and the two sides, with no tunnelling, diffusion or count of equivalent paths. Where two fragments meet, a constant is per site, and is to be multiplied by both coverages. The adsorbate's atoms vibrate harmonically on a rigid slab, with imaginary modes and those under 50 cm⁻¹ raised to that, which understates the entropy of what is loosely bound.", "°C": [200, 300, 400], "forward": {"rev-vdW-DF2_zero_point_change_to_the_top_eV": 0.0, "rev-vdW-DF2_prefactor_over_the_top_at_300_°C_per_s": "2.1e+12", "log10_rate_constant_per_s": {"rev-vdW-DF2": [12.2, 12.2, 12.3], "r²SCAN+rVV10": [12.1, 12.1, 12.1], "optB88-vdW": [12.3, 12.3, 12.3], "RPBE": [12.3, 12.3, 12.3], "range": [0.2, 0.2, 0.2], "range_without_RPBE": [0.2, 0.2, 0.2]}}, "backward": {"rev-vdW-DF2_zero_point_change_to_the_top_eV": -0.02, "rev-vdW-DF2_prefactor_over_the_top_at_300_°C_per_s": "1.2e+13", "log10_rate_constant_per_s": {"rev-vdW-DF2": [-13.1, -8.5, -5.3], "r²SCAN+rVV10": [-15.0, -10.1, -6.6], "optB88-vdW": [-12.3, -7.8, -4.7], "RPBE": [-10.3, -6.2, -3.3], "range": [4.7, 3.9, 3.3], "range_without_RPBE": [2.7, 2.3, 1.9]}}, "from_the_gas": {"about": "Of an ideal gas that is trapped at every collision, and then either leaves or takes this step, on 15 sites a nm².", "collisions_per_site_and_s_at_10_Pa": [6200.0, 5600.0, 5200.0], "log10_chance_per_collision": {"rev-vdW-DF2": [0.0, 0.0, 0.0], "r²SCAN+rVV10": [0.0, 0.0, 0.0], "optB88-vdW": [0.0, 0.0, 0.0], "RPBE": [0.0, 0.0, 0.0], "range": [0.0, 0.0, 0.0], "range_without_RPBE": [0.0, 0.0, 0.0]}}}, "in_rev-vdW-DF2": {"apart": {"SiCl4*": "Cl to 1 Ti (×3); Si to 3 Ti", "Cl*": "Cl to 3 Ti", "SiCl3*": "Cl to 1 Ti (×3); Si to 3 Ti"}, "along_the_path": {"before": {"eV_against_the_top_on_the_structures_mesh": -0.01, "parting_Cl1–Si2_Å": 2.49, "bonded": "Cl to 1 Ti (×3); Si to 3 Ti"}, "top": {"eV_against_the_top_on_the_structures_mesh": 0.0, "parting_Cl1–Si2_Å": 2.79, "bonded": "Cl to 1 Ti (×3); Si to 3 Ti"}, "after": {"eV_against_the_top_on_the_structures_mesh": -0.04, "parting_Cl1–Si2_Å": 3.17, "bonded": "Cl to 1 Ti (×3); Si to 3 Ti"}}, "at_the_top": {"bonds_to_the_slab_Å": {"Cl1–Ti(s)": [2.31], "Si2–Ti(s)": [2.72, 2.82, 3.0], "Cl3–Ti(s)": [2.55], "Cl4–Ti(s)": [2.47]}, "own_bonds_Å": {"Si2–Cl3": 2.21, "Si2–Cl4": 2.26, "Si2–Cl5": 2.09}, "bader_charge_e": -1.28, "bader_charges_e": {"Cl1": -0.58, "Si2": 1.38, "Cl3": -0.71, "Cl4": -0.68, "Cl5": -0.7}, "work_function_eV": {"clean": 4.54, "with_it": 4.96}, "d_band_centre_of_the_bonded_atoms_when_clean_eV": 0.95, "moment_of_the_cell_μB": {"clean": 2.07, "with_it": 2.89}, "largest_move_of_a_slab_atom_Å": 0.28, "wavenumbers_cm-1": "22i 60 66 79 81 122 133 164 175 205 248 276 309 364 491", "structure_Å": "Cl1 0.00 0.00 2.20; Si2 -1.95 -1.99 2.13; Cl3 -3.81 -0.86 2.50; Cl4 -2.65 -4.13 2.29; Cl5 -1.23 -2.09 4.08; Ti(s) -0.42 -0.80 0.08; Ti(s) -2.06 -3.62 -0.05; Ti(s) -3.67 -0.82 -0.04"}}, "doubts": ["Some of these results are doubtful; see the notes after them."], "notes_on_the_results": {"doubts": ["SiCl4* has no spin in r²SCAN+rVV10, which would make the slab a stronger magnet. Its energy includes rev-vdW-DF2's change with spin less the clean slab's, of -0.02 eV.", "SiCl4* had the program's warning on its electronic state: unconfirmed state.", "Cl* has no spin in r²SCAN+rVV10, which would make the slab a stronger magnet. Its energy includes rev-vdW-DF2's change with spin less the clean slab's, of -0.03 eV.", "Cl* had the program's warning on its electronic state: unconfirmed state.", "SiCl3* has no spin in r²SCAN+rVV10, which would make the slab a stronger magnet. Its energy includes rev-vdW-DF2's change with spin less the clean slab's, of -0.01 eV.", "SiCl3* had the program's warning on its electronic state: unconfirmed state.", "The top has no spin in r²SCAN+rVV10, which would make the slab a stronger magnet. Its energy includes rev-vdW-DF2's change with spin less the clean slab's, of -0.02 eV.", "The top had the program's warning on its electronic state: unconfirmed state."]}, "run_times": ["a search for a fragment's poses with the learned potential PET-MAD (95 atoms): 1,140 s on 16 vCPUs (AMD EPYC).", "a search for a step's saddles with the learned potential PET-MAD (95 atoms): 1,644 s on 16 vCPUs (Intel Xeon).", "rev-vdW-DF2 search for a saddle and its ends in our DFT code, with the learned potential PET-MAD choosing the steps, 4 runs (95 atoms): 1,258 to 3,787 s each on 16 vCPUs (AMD EPYC, Intel Xeon).", "rev-vdW-DF2 relaxation of a slab in our DFT code (90 atoms): 360 s on 16 vCPUs (AMD EPYC).", "rev-vdW-DF2 single point on a slab in our DFT code, with a search for lower electronic states, 5 runs (90 to 95 atoms): 38 to 9,352 s each on 16 vCPUs (AMD EPYC, Intel Xeon).", "r²SCAN+rVV10 single point on a slab in our DFT code, with a search for lower electronic states, 2 runs (90 to 95 atoms): 304 to 334 s each on 16 vCPUs (Intel Xeon).", "optB88-vdW single point on a slab in our DFT code, with a search for lower electronic states, 2 runs (90 to 95 atoms): 889 to 1,478 s each on 16 vCPUs (AMD EPYC).", "RPBE single point on a slab in our DFT code, with a search for lower electronic states, 2 runs (90 to 95 atoms): 985 to 1,175 s each on 16 vCPUs (AMD EPYC).", "searches for saddles and their ends with a learned potential, and not DFT (95 atoms): 22 s on one shared H100.", "rev-vdW-DF2 force constants of an adsorbate by finite differences in our DFT code (95 atoms): 1,816 s on 16 vCPUs (AMD EPYC)."]}